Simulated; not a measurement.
{"formula": "C2H6NiO6", "space_group": "P2_1/c", "property": "altermagnetism and spin splitting", "method": {"name": "r²SCAN+U+rVV10 (U = 2.4 eV on Ni)", "program": "dft", "known_error": "Its classing of a given order agreed with a second analysis for all 137 antiferromagnets in our tests, and r²SCAN overstated the largest splitting by 40% in the one metal that we set against photoemission (Yang et al., arXiv:2405.12575)."}, "notes": ["These values belong to the calculated collinear order, which may well not be the real one, and another order would have others.", "The remaining notes are on the crystal's structure and ground state.", "In our tests on oxides of divalent Mn or Ni, the gap in r²SCAN with a U was mostly too narrow, by up to 1.8 eV.", "r²SCAN+U+rVV10 can choose the wrong magnetic order, or give one to a crystal that really has none."], "caution": "Some of these results are doubtful; see the notes after them.", "structure": {"cell": {"a": 8.487, "b": 6.891, "c": 9.249, "beta": 98.14}, "sites": [["Ni", "2a", 0, 0, 0], ["Ni", "2d", 0.5, 0, 0.5], ["H", "4e", 0.032, 0.1596, 0.2698], ["H", "4e", 0.1732, 0.0361, 0.6189], ["H", "4e", 0.2023, 0.1054, 0.2325], ["H", "4e", 0.2607, 0.6108, 0.4444], ["H", "4e", 0.286, 0.1112, 0.982], ["H", "4e", 0.4076, 0.7284, 0.7368], ["C", "4e", 0.174, 0.6082, 0.0683], ["C", "4e", 0.4755, 0.2124, 0.2192], ["O", "4e", 0.063, 0.7227, 0.0868], ["O", "4e", 0.0928, 0.1333, 0.1888], ["O", "4e", 0.2159, 0.0196, 0.922], ["O", "4e", 0.2863, 0.6495, -0.003], ["O", "4e", 0.4075, 0.0996, 0.2972], ["O", "4e", 0.4154, 0.2376, 0.5922]], "relaxed_in": "r²SCAN+U+rVV10 (U = 2.4 eV on Ni)", "starting_structure": "a calculated one from the Materials Project"}, "values": {"is_altermagnet": true, "largest_spin_moment_within_a_sphere_μB": 1.73, "wave_type": "d", "mean_splitting_in_the_top_1_eV_of_filled_states_eV": 0.013, "mean_splitting_in_the_bottom_1_eV_of_empty_states_eV": 0.012, "largest_splitting_in_those_filled_states_eV": 0.08, "is_clearly_below_other_sorts_of_order": false, "best_other_order_less_best_altermagnet_meV_per_magnetic_atom": 0.2}, "ground_state": {"method": "r²SCAN+U+rVV10", "program": "dft", "energy_above_hull_meV_per_atom": 80, "magnetic_order": "antiferromagnetic"}, "notes_on_the_results": {"notes": ["In the calculated order, spins are parallel out to 5.47 Å, and opposed in all of the Ni1–Ni1 pairs at 5.77 Å and in all of the Ni2–Ni2 pairs at 5.77 Å. An element's sites are numbered as they come in the structure. The real crystal's pattern can be another.", "It is an altermagnet, of d-wave type. No translation or inversion takes one spin's atoms to the other's, but a twofold screw rotation does. So the two spins' bands are split, with a sign that changes across two surfaces through Γ. Of the orders that were searched, the best that isn't an altermagnet lies within 0.5 meV per Ni of it, which is too close to rank. That compares the best order of each sort on the structure and k-points of the search's rougher runs, and so leaves out what each gains by relaxing. An order that alternates from cell to cell is no altermagnet. For each of the 7 distinct ways to double the cell, the one that is most like this order was also run, with no atom moved from this order's own relaxed structure. The lowest of those, which alternates across the (100) planes, lies within 0.5 meV per Ni of it, which is too close to rank. The energy that is given for the best other order counts the lowest of the doubled cells too.", "The splittings leave out spin–orbit coupling, and are between each band and the same band of the other spin at its k-point. A mean splitting is over a mesh of 251 k-points that is skewed to keep off the planes where symmetry allows no splitting. The largest splitting found in the top 1 eV of the filled states is 0.080 eV, between −0.95 and −0.87 eV from the valence top, at a point near k = (0.2, 0.15, −0.22). Bands are paired in order of energy, which understates a splitting where they cross. Here k is in the reciprocal axes of the conventional cell.", "The remaining notes are on the crystal's structure and ground state.", "In rougher runs, whose k-points may differ, another magnetic order lies only 1.8 meV per Ni above the one that is given, and has a gap in r²SCAN+U+rVV10 that is about 0.3 eV narrower."]}, "run_times": {"this_property": ["r²SCAN+U+rVV10 single point with band energies (60 atoms, 80 k-points, bands at 125 k-points, spin-polarised): 2.0 min on 16 vCPUs (AMD EPYC).", "r²SCAN+U+rVV10 single point, 8 runs (spin-polarised): from 44 s (60 atoms, 64 k-points) to 1.9 min (120 atoms, 32 k-points) on 16 vCPUs (AMD EPYC), summing to 13 min.", "Together these used 3.9 vCPU-hours."]}}